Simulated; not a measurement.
{"property": "formation energy and charge levels of a defect in a 2D semiconductor or insulator", "host": "monolayer WSe₂ (2H) under 4% biaxial tension", "formula": "WSe2", "defect": "F on a site of Se", "symbol": "F_Se", "series": ["Atoms on a site of Se, in monolayer WSe₂ under 4% biaxial tension, with what is put in changing", "F_Se in monolayer WSe₂, with the biaxial strain changing"], "method": "Plane-wave PAW DFT in our DFT code, on a free-standing monolayer that repeats only in its plane, with no symmetry and no vibrations. r²SCAN+rVV10 made 70 rough relaxations in a cell of 48 sites at one k-point, from different sites, remade bonds, random moves and net spins, and from the lowest neutral shapes among 120 relaxations in the learned potential PET-MAD and in another. r²SCAN+rVV10 relaxed the lowest few at each charge in the main cell of 108 sites at Γ, and HSE06, which has no dispersion here, relaxed the lowest few of those, and each charge's shape at the next. r²SCAN+rVV10 also tried HSE06's lowest. rev-vdW-DF2 relaxed only r²SCAN+rVV10's lowest, or failing that HSE06's. Each of these three functionals has its own lattice, which is strained and held. Forces were brought under 0.025 eV/Å. The charges from −2 to +2 were tried. The screened hybrid is a single point on HSE06's structure. It is r²SCAN with a share of exact exchange that follows the sheet's calculated screening, from 6% at short range to 100% at long range. Spin–orbit coupling is only in the values that name it, which are single points with any moment along the normal. Each listed charge's lowest state in the main cell was tested by our DFT code's search for lower electronic states. A charged cell is corrected to a lone defect by our own form of the dielectric-slab correction (after Komsa and others, Phys. Rev. X 4, 031044), with r²SCAN+rVV10's static polarisabilities and the far atoms' potentials.", "lab_check_and_known_error": "This kind missed its lab check for levels, sites and ionisation energies, and passed it for the type of doping. The levels were measured by tunnelling in Mo and W dichalcogenides on substrates, while these sheets are free, and are themselves uncertain by 0.1 to 0.35 eV. With spin–orbit shifts added, HSE06's one-electron levels missed 21 measured depths by 0.30 eV on average (14% of the gap, against a mark of 10%), mostly by being shallower, and ordered 87% of clearly different pairs rightly. Its charge transition levels missed 12 by 0.29 eV (15%), the screened hybrid's by 0.27 (14%), and both ordered only 55% rightly. HSE06 had the measured type of doping in 24 of 26 cases, and the site, shape or spin in 10 of 14, some of them measured on thicker crystals, and two hosts' ionisation energies missed by 3% on average. Before doubtful measurements were set aside those were 25 of 29, 10 of 15 and, for three hosts, 6%. No formation energy was checked against a measurement. In r²SCAN+rVV10, and mostly in Mo and W dichalcogenides, a cell about twice as large moved formation energies and levels by 0.02 eV on average (under 1% of the mean energy or gap), though a shallow carrier's can move by 0.2. In that functional VASP repeated 49 formation energies to 0.02 eV on average (0.7% of their mean size), and 99 levels to under 0.01 eV (0.3% of the gap). In 59 cases from across this kind, a search with three times the starts found an HSE06 state that was over 0.1 eV lower (4% of a typical gap) at 10 of 195 charges, by up to 0.85 eV, though at none in a Mo or W dichalcogenide.", "definitions": "A defect counts as named while its guests stay near their sites and no other atom leaves its own by most of a bond. Other defects of the same atoms, such as swaps, weren't searched in full. Charge transition levels are thermodynamic, between the lowest shapes and spins found at each charge, and include the weakly screened energy of charging a sheet in vacuum. Of the band gaps, only the screened hybrid's and G₀W₀'s have that energy too, so a level just beyond another method's edge (a negative depth) can be inside a free sheet's gap. The screened hybrid's depths can be a few tenths of an eV too large, as its gap is mostly wider than G₀W₀'s and lacks spin–orbit coupling. A substrate or a dielectric would narrow the gap, and make donors and acceptors shallower. A carrier spreads over the cell if its mean weight on the outer half of the atoms is over 60% of that on all. A charge that is only such a carrier isn't counted, and a method that doesn't hold a charge has no value for its levels. A defect that is positive at mid-gap acts as a donor, and one that is negative as an acceptor, while a neutral one may still be a deep trap. There two charges are given where a level lies within 0.1 eV, and a neutral defect's spread carrier counts as given up. The screening length is 2π times the in-plane polarisability. One-electron levels are Kohn–Sham eigenvalues above that method's valence band, aligned by the far atoms with no charge correction. They're among the ten bands on either side of the last filled one, less those that spread over the cell. Without spin or spin–orbit coupling each holds two electrons. HSE06's solid reservoirs have r²SCAN+rVV10's cells, which are scaled to its own minimum unless they hold layers, chains or molecules. In a limit that is rich in one of the host's elements, the monolayer sets the other's, and no further compound is considered. A method in which the monolayer is unstable against its elements has no such limits. Heights count from the bent sheet, and nearest atoms are in Å from the defect's middle, with z along the normal. Moments are Hirshfeld's. A small v is a vacancy.", "notes": ["At the charge +2, r²SCAN+rVV10 didn't hold a further hole at the defect.", "At the charge -1, HSE06 didn't hold a further electron at the defect.", "At the charge -2, r²SCAN+rVV10 didn't hold a further electron at the defect."], "host_values": {"lattice_constants_Å": {"HSE06": [3.419], "r²SCAN+rVV10": [3.431], "rev-vdW-DF2": [3.437]}, "bonds_in_HSE06_Å": {"W–Se": [2.55]}, "band_gap_eV": {"HSE06": 1.49, "screened hybrid": 1.95, "r²SCAN+rVV10": 1.12, "rev-vdW-DF2": 1.09, "r²SCAN+rVV10 with spin–orbit coupling": 0.96}, "valence_band_from_the_vacuum_eV": {"HSE06": -5.59, "screened hybrid": -5.85, "r²SCAN+rVV10": -5.4, "rev-vdW-DF2": -5.42, "r²SCAN+rVV10 with spin–orbit coupling": -5.26}, "static_screening_length_in_r²SCAN+rVV10_Å": 47.7, "formation_energy_eV_per_formula_unit": {"HSE06": -1.8, "r²SCAN+rVV10": -1.48, "rev-vdW-DF2": -1.35}}, "formation_energy_when_neutral_eV": {"from F₂ gas and solid Se (P3_121)": {"HSE06": 0.01, "r²SCAN+rVV10": -0.34, "rev-vdW-DF2": -0.2}, "on the two limits": "They are lower bounds, since a guest's own compounds with the host's elements may form first, which can raise them by several eV.", "W-rich, with F from F₂ gas": {"HSE06": -0.89, "r²SCAN+rVV10": -1.08, "rev-vdW-DF2": -0.88}, "Se-rich, with F from F₂ gas": {"HSE06": 0.01, "r²SCAN+rVV10": -0.34, "rev-vdW-DF2": -0.2}}, "charge_with_the_Fermi_level_at_mid_gap": {"HSE06": "0", "screened hybrid": "0", "r²SCAN+rVV10": "0", "rev-vdW-DF2": "+1 or 0"}, "charges_stable_within_the_gap": {"HSE06": [1, 0], "screened hybrid": [1, 0]}, "charge_transition_levels": [{"transition": "(+1/0)", "from_the_vacuum_eV": {"HSE06": -5.02, "screened hybrid": -4.99, "r²SCAN+rVV10": -4.99, "rev-vdW-DF2": -4.93, "r²SCAN+rVV10 with spin–orbit coupling": -4.98}, "above_the_valence_band_eV": {"HSE06": 0.57, "screened hybrid": 0.86, "r²SCAN+rVV10": 0.41, "rev-vdW-DF2": 0.49, "r²SCAN+rVV10 with spin–orbit coupling": 0.28}, "below_the_conduction_band_eV": {"HSE06": 0.92, "screened hybrid": 1.09, "r²SCAN+rVV10": 0.7, "rev-vdW-DF2": 0.6, "r²SCAN+rVV10 with spin–orbit coupling": 0.68}}], "agreement_of_the_methods": "HSE06, r²SCAN+rVV10 and rev-vdW-DF2 disagree on the sign of the formation energy from the elements, and span 0.35 eV, or 103% of the largest. HSE06, screened hybrid, r²SCAN+rVV10 and rev-vdW-DF2 agree on its charge at mid-gap, though a level lies close to there. From the vacuum, the 4 functionals' (+1/0) levels span 0.09 eV, or 6% of HSE06's gap.", "states": [{"charge": 1, "method": "HSE06", "net_spin_μB": 0, "structure": "One F lies 0.47 Å inwards from a site of Se, with 3 W at 2.27 Å.", "Bader_charges_e": ["F -0.76"], "one_electron_levels_in_the_gap_eV": {"HSE06": [], "r²SCAN+rVV10 with spin–orbit coupling": []}, "charge_correction_eV": 0.68, "nearest_atoms": ["F 0.00 0.00 1.11", "W -1.68 0.97 -0.07", "W 1.68 0.97 -0.07", "W 0.00 -1.94 -0.07", "Se 0.00 0.00 -1.71", "Se -1.69 2.91 1.59", "Se 1.69 2.91 1.59", "Se 3.36 0.01 1.58", "Se -3.36 0.01 1.58", "Se -1.67 -2.92 1.58", "Se 1.67 -2.92 1.58"]}, {"charge": 0, "method": "HSE06", "net_spin_μB": 1, "structure": "One F lies 0.35 Å inwards and 0.47 Å sideways from a site of Se, with 2 W at 2.16 Å. From it, that site's other neighbours are 1 W at 2.98 Å.", "largest_moments_μB": ["W 0.88"], "Bader_charges_e": ["F -0.76"], "one_electron_levels_in_the_gap_eV": {"HSE06": ["0.16: up, filled, 66% on W, 28% on Se, 6% on F"], "r²SCAN+rVV10 with spin–orbit coupling": ["0.20: filled"]}, "nearest_atoms": ["F 0.00 0.00 1.25", "W 1.66 0.56 0.00", "W -1.66 0.55 0.00", "W 0.00 -2.61 -0.18", "Se 0.00 -0.52 -1.61", "Se 1.69 2.51 1.61", "Se -1.70 2.51 1.61", "Se -3.35 -0.47 1.61", "Se 3.34 -0.47 1.61", "Se 1.66 -3.43 1.55", "Se -1.67 -3.43 1.55", "W 0.00 3.47 -0.02"]}], "run_times": ["r²SCAN+rVV10 single point in our DFT code (48 atoms): 34 s on 4 vCPUs (Intel Xeon).", "r²SCAN+rVV10 rough relaxations of the search, up to eight in turn, in our DFT code, 18 runs (48 atoms): 45 to 1,828 s each on 4 vCPUs (AMD EPYC 9755).", "relaxations with a learned potential, and not DFT (48 atoms): 8 s on one shared H100.", "relaxations with the learned potential PET-MAD, and not DFT (48 atoms): 61 s on 16 vCPUs (Intel Xeon).", "r²SCAN+rVV10 single point in our DFT code, 4 runs (108 atoms): 101 to 197 s each on 16 vCPUs (AMD EPYC 9755, Intel Xeon, Intel Xeon Platinum 8259CL).", "r²SCAN+rVV10 relaxation in our DFT code, 8 runs (108 atoms): 112 to 516 s each on 16 vCPUs (AMD EPYC 9755, Intel Xeon 6975P-C).", "HSE06 single point in our DFT code (108 atoms): 774 s on 16 vCPUs (Intel Xeon).", "HSE06 relaxation in our DFT code, 8 runs (108 atoms): 14 to 59 s each on one H100.", "HSE06 search for a lower electronic state in our DFT code, 2 runs (108 atoms): 59 to 72 s each on one H100.", "r²SCAN+rVV10 search for a lower electronic state in our DFT code, 2 runs (108 atoms): 620 to 778 s each on 16 vCPUs (AMD EPYC 9755, Intel Xeon 6975P-C).", "screened hybrid single point in our DFT code (108 atoms): 39 s on one H100.", "screened hybrid single point with a search for a lower electronic state in our DFT code, 2 runs (108 atoms): 56 to 136 s each on one H100.", "rev-vdW-DF2 single point in our DFT code (108 atoms): 129 s on 16 vCPUs (Intel Xeon).", "rev-vdW-DF2 relaxation with a search for a lower electronic state in our DFT code, 2 runs (108 atoms): 159 to 468 s each on 16 vCPUs (AMD EPYC 9755).", "r²SCAN+rVV10 spin–orbit single point in our DFT code (108 atoms): 14 s on one H100.", "r²SCAN+rVV10 spin–orbit single point with a search for a lower electronic state in our DFT code, 2 runs (108 atoms): 23 to 51 s each on one H100."]}